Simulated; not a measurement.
{"reaction": "[Ba(C₂H₆O₇P₂)(H₂O)₇] ⇌ [Ba(C₂H₅O₇P₂)(H₂O)₆]⁻ + H₂O + H⁺", "what": "Loss of a proton from Ba(II) with 1 × 1-hydroxyethane-1,1-diphosphonate, at a net charge of 0", "ligand": {"name": "1-hydroxyethane-1,1-diphosphonate", "as_a_neutral_molecule": "C₂H₈O₇P₂", "SMILES_without_its_movable_protons,_and_with_its_donors_numbered": "[O-:1]P([O-:2])(=[O:3])C(C)([O-:7])P([O-:4])([O-:5])=[O:6]"}, "about": "An equilibrium in water at 25 °C and infinite dilution, of the sort that decides what wet etches, cleans and polishes dissolve and keep in solution. A complex here has one central atom, and is given in its lowest form found, with whatever number of bound waters that has. Ions and ligands are crossed to fill series, so many of these species would really precipitate, polymerise or react further, or form too slowly to be seen, and none of that is considered.", "series": ["Loss of a proton from M(II) with 1 × 1-hydroxyethane-1,1-diphosphonate, at a net charge of 0", "Loss of a proton from Ba(II) with 1 × L, at a net charge of 0", "Loss of a proton from Ba(II) with n × 1-hydroxyethane-1,1-diphosphonate, at a net charge of +2 − 2n", "Loss of a proton from Ba(II) with 1 × 1-hydroxyethane-1,1-diphosphonate, at a net charge of q"], "method": {"solvent": "There are two models of the water, both inside a continuum. The fuller one gives each solute 12 explicit outer waters, beyond any that are bound to its centre. The other has no outer waters. The continuum has no hydrogen bonds, and hydrates small or highly charged ions too weakly, so without outer waters a reaction that neutralises charge is often too favourable by many powers of ten.", "structures": "The learned potential OrbMol-v2, with a cheap continuum and corrections from DFT, searched the number of bound waters, the donors, the protons' places, the shape and the conformation. The lowest forms were then relaxed in B3LYP-D4 by PySCF, in C-PCM water with SMD's radii, with def2-SVP on H to F, def2-TZVP on heavier atoms (less the main groups' f functions), and diffuse functions on N, chalcogens and halogens. They were ranked by their free energy in ωB97M-V, the main method, less 8 kJ/mol for each bound water, which is our estimate of its gain from outer waters. The lowest was given outer waters, as were any close second and any likely form with one or two more bound waters, which may last only among outer ones. The lowest of those was then taken, by that method and the potential's vibrations, or by DFT's own where those were in doubt. It's used in every method. The model with no outer waters uses the form from which that cluster was begun, which needn't be its own lowest. Except under its clusters, a species is described below as it is with no outer waters.", "outer_waters": "The learned potential searched about 250 arrangements of the outer waters on that form, and B3LYP-D4 relaxed the whole of the likeliest cluster in which the solute keeps its protons and ligands. Its vibrations are from one-sided differences of DFT's forces, less the potential's estimate of their anharmonic error. A solute X has the chemical potential of X(H₂O)₁₂, less that of (H₂O)₁₂ at a twelfth of the liquid's concentration. One minimum so stands for the liquid's many arrangements. Bound waters may come off as it relaxes, which leaves more than 12 outer ones, and those further ones are subtracted at water's own chemical potential. The solute's conformation isn't searched again among the waters, so it may keep an inner hydrogen bond that they would really open. A free ligand, or an ion with only water's ligands, usually has the mean of two or three independent searches. Any CCSD(T) value with outer waters is ωB97M-V's, plus what CCSD(T) changes in the reaction without them, in which each proton is for this counted as H₃O⁺ less H₂O. There is none if a species has another form among the waters.", "free_energies": "All methods share the terms for nuclear motion: a rigid rotor with B3LYP-D4's unscaled harmonic vibrations, from differences of its forces, with Grimme's free-rotor entropy for modes under about 100 cm⁻¹. Small imaginary wavenumbers, which waters' nearly free turns often give, count as real. The terms include the spin's multiplicity and the symmetry number, which for a complex and its clusters is that of its donors on the nearest ideal polyhedron, halved if it's chiral and its ligand isn't. A linear complex has the whole molecule's, if that is larger. Other forms, conformers and orbital degeneracy aren't counted. Solutes are at 1 mol/L, and water is the pure liquid.", "energies": "Final energies are single points by PySCF, in the def2-TZVPD basis with density fitting, in SMD's continuum of water at 25 °C, with SMD18's radii for Br and I and at least 2 Å for each metal. Elements past Kr have def2's scalar-relativistic core potentials, and there is no other relativity, no spin–orbit coupling and no counterpoise correction. The second continuum is C-PCM, with 1.2 times the van der Waals radii (1.32 Å for H, and at least 2.4 Å for metals) and no surface tensions. The values in a vacuum are on the same structures. There most ions with two or more negative charges don't bind their last electrons, which only the basis holds in. Ba's radius in SMD is set to 2.68 Å, from Mantina and colleagues (doi:10.1021/jp8111556), in place of PySCF's default of 2.49 Å.", "water": "With outer waters, a water molecule's chemical potential is the step from (H₂O)₁₂ to (H₂O)₁₃, by the means of about 16 searches of each. Without them, it's that of one molecule in the continuum, at 55.34 mol/L.", "protons": "With outer waters, the proton's chemical potential is calculated, as the step from (H₂O)₁₂ to H⁺(H₂O)₁₂. Without them it isn't calculated: its hydration free energy is −1112.5 kJ/mol, which Tissandier and colleagues derived from measurements (as given by Kelly, Cramer and Truhlar, J. Phys. Chem. B 111, 408).", "properties": "Charges, spins and Wiberg's bond orders are of ωB97M-V's orbitals in SMD, in intrinsic atomic orbitals that are built on the free atoms' Hartree–Fock orbitals. The frontier levels are that calculation's too, where the lowest empty one is often a diffuse state, and the dipole is about the centre of mass.", "tests": "Of 464 species that were searched again with twice the starts, 13 came out over 14 kJ/mol lower with outer waters, which is 2.5 powers of ten in a constant, and 13 as much higher. The largest fall was 25 kJ/mol. Of 925 searches of outer waters on ions that had several, 1 ended over 25 kJ/mol above their middle one, or the lower of two. Such a stray is left out, but wouldn't be noticed in a complex with a ligand, which nearly always has only one. In 189 reactions with no outer waters, ωB97M-V/def2-QZVPPD was 2.9 kJ/mol from the main method on average (4.2% of their free energies' mean size). In 189 reactions with no outer waters, ωB97M-V by Psi4 was 0.9 kJ/mol from the main method on average (1.3% of their free energies' mean size).", "runs": "The runs below include those on rival forms, whose warnings needn't apply to the forms that are used."}, "results": [{"model": "with 12 outer waters", "equation": "[Ba(C₂H₆O₇P₂)(H₂O)₇] ⇌ [Ba(C₂H₅O₇P₂)(H₂O)₆]⁻ + H₂O + H⁺", "known_error": "Against 183 pKa values of complexes and oxoacids that were measured, or follow from measured constants, ωB97M-V's values with 12 outer waters were 1.6 powers of ten off on average (26% of their mean size), with a mean error of −0.3. The other methods' average misses were: PBE0-D3(BJ) 2.2, r²SCAN-D4 2.6, CCSD(T) 2.1 (on 81). Between like-charged cases that differ only in the ion or the ligand, the 1548 changes were off by 55% of their measured mean size, and 90% of the 1221 of a power of ten or more had the right sign. Within one oxidation state, the 563 changes were off by 80% of their measured mean size, and 85% of the 362 of a power of ten or more had the right sign. The check of ωB97M-V, whose marks were 2 powers of ten, 50% and 85%, was missed. For the 50 with this case's charges, the mean error was −1.0, with a standard deviation of 2.2. For the 4 with this ion, the mean error was −0.5. For the 4 with this ligand, the mean error was +0.4.", "scatter": "Independent searches of one solute's outer waters scatter by about 6 kJ/mol, which here is a standard deviation of about 1.4 in the value.", "pKa": {"ωB97M-V": 10.7, "PBE0-D3(BJ)": 9.7, "r²SCAN-D4": 9.5}, "agreement": "The 3 methods agree in sign, and span 1.2, or 11% of ωB97M-V's value. They share the structures and the model of the water, whose errors aren't in that spread."}, {"model": "with no outer waters", "equation": "[Ba(C₂H₆O₇P₂)(H₂O)₇] ⇌ [Ba(C₂H₅O₇P₂)(H₂O)₆]⁻ + H₂O + H⁺", "known_error": "Against 184 pKa values of complexes and oxoacids that were measured, or follow from measured constants, ωB97M-V's values with no outer waters were 3.7 powers of ten off on average (61% of their mean size), with a mean error of −1.6. The other methods' average misses were: PBE0-D3(BJ) 3.7, r²SCAN-D4 3.6, LC-ωPBE-D3(BJ) 3.8, CCSD(T) 4.3 (on 98). Between like-charged cases that differ only in the ion or the ligand, the 1583 changes were off by 91% of their measured mean size, and 87% of the 1256 of a power of ten or more had the right sign. Within one oxidation state, the 564 changes were off by 118% of their measured mean size, and 85% of the 363 of a power of ten or more had the right sign. The check of ωB97M-V, whose marks were 2 powers of ten, 50% and 85%, was missed. For the 51 with this case's charges, the mean error was −1.4, with a standard deviation of 3.9. For the 4 with this ion, the mean error was −2.1. For the 4 with this ligand, the mean error was +0.4.", "pKa": {"ωB97M-V": 7.2, "PBE0-D3(BJ)": 9.9, "r²SCAN-D4": 9.0, "LC-ωPBE-D3(BJ)": 9.4}, "agreement": "The 4 methods agree in sign, and span 2.7, or 38% of ωB97M-V's value. They share the structures and the model of the water, whose errors aren't in that spread.", "in_another_continuum": {"ωB97M-V in C-PCM": 10.9}}], "free_energy's_parts_kJ_per_mol": {"ωB97M-V energy in a vacuum": 1543.8, "ωB97M-V SMD solvation": -301.4, "the protons' cited hydration": -1112.5, "B3LYP-D4 nuclear motion, with spin and symmetry": -88.5, "total with no outer waters": 41.3, "ωB97M-V change to the model with outer waters": 19.8, "total with 12 outer waters": 61.2}, "species": [{"species": "[Ba(C₂H₆O₇P₂)(H₂O)₇]", "spin": "singlet", "coordination_number": 9, "shape": "tricapped trigonal prismatic", "bonds_to_the_centre": [{"donor": "phosphoryl O of C₂H₆O₇P₂", "B3LYP-D4_lengths_Å": [2.699, 2.821], "ωB97M-V_bond_orders": [0.06, 0.04]}, {"donor": "H₂O", "B3LYP-D4_lengths_Å": [2.844, 2.849, 2.854, 2.858, 2.863, 2.895, 2.981], "ωB97M-V_bond_orders": [0.04, 0.04, 0.04, 0.04, 0.04, 0.04, "under 0.03"]}], "ωB97M-V_charges_e": {"Ba": 1.81, "C₂H₆O₇P₂": -1.75, "H₂O, on average": -0.01}, "the_ligands'_movable_protons_are_on": {"phosphoryl O": 2, "alcohol O": 1}, "most_positive_proton": {"on": "O", "ωB97M-V_charge_e": 0.43, "B3LYP-D4_bond_length_Å": 0.973}, "ωB97M-V_levels_eV": {"highest filled": -9.739, "lowest empty": 0.319}, "ωB97M-V_dipole_D": 26.94, "ωB97M-V_SMD_solvation_energy_kJ_per_mol": -361.3, "B3LYP-D4_zero_point_energy_kJ_per_mol": 712.4, "symmetry_number": 1, "searched": {"relaxations by the learned potential": 308, "constitutions ranked by DFT": 32, "forms that DFT began to relax": 9}, "other_forms": [{"form": "[Ba(C₂H₆O₇P₂)(H₂O)₅]", "spin": "singlet", "shape": "dodecahedral", "donors": {"phosphoryl O of C₂H₆O₇P₂": 2, "alcohol OH of C₂H₆O₇P₂": 1, "H₂O": 5}, "the_ligands'_movable_protons_are_on": {"phosphoryl O": 2, "alcohol O, bound to the centre": 1}, "free_energy_above_it_with_no_outer_waters_kJ_per_mol": {"ωB97M-V": -15.7, "PBE0-D3(BJ)": -14.0, "r²SCAN-D4": -9.9, "LC-ωPBE-D3(BJ)": -21.0}}, {"form": "[Ba(C₂H₆O₇P₂)(H₂O)₆]", "spin": "singlet", "shape": "capped square antiprismatic", "donors": {"phosphoryl O of C₂H₆O₇P₂": 2, "alcohol OH of C₂H₆O₇P₂": 1, "H₂O": 6}, "the_ligands'_movable_protons_are_on": {"phosphoryl O": 2, "alcohol O, bound to the centre": 1}, "free_energy_above_it_with_no_outer_waters_kJ_per_mol": {"ωB97M-V": -5.2, "PBE0-D3(BJ)": -2.6, "r²SCAN-D4": -1.7, "LC-ωPBE-D3(BJ)": -6.6}}], "B3LYP-D4_harmonic_wavenumbers_cm⁻¹": "20 29 34 41 43 49 50 57 63 64 67 76 80 85 89 91 96 101 103 113 126 151 156 159 164 166 171 173 177 181 186 192 196 197 201 215 227 236 238 257 261 266 280 287 297 299 305 315 318 322 340 348 380 390 418 430 443 451 462 497 518 530 623 663 671 685 723 778 818 829 924 983 1046 1060 1083 1104 1136 1141 1179 1217 1306 1384 1436 1443 1574 1575 1576 1578 1580 1605 1607 3040 3125 3144 3356 3438 3468 3498 3749 3751 3766 3768 3769 3770 3822 3822 3823 3845 3847 3849 3849", "B3LYP-D4_atoms_Å": "Ba 0.000 0.000 0.000; O 1.409 -2.161 -0.794; P 1.402 -3.434 -1.600; O 0.951 -4.673 -0.666; O 2.668 -3.828 -2.295; C -0.005 -3.341 -2.821; C -0.120 -4.644 -3.616; O 0.330 -2.251 -3.697; P -1.580 -2.972 -1.899; O -2.784 -3.481 -2.846; O -1.699 -1.486 -1.692; O -1.625 -3.854 -0.673; H -0.856 -4.524 -4.425; H 0.852 -4.903 -4.059; H -0.447 -5.474 -2.975; O 1.910 -0.567 2.037; O -1.126 2.456 -0.932; O -2.976 0.002 0.173; O 2.105 1.908 -0.129; O -1.066 -2.230 1.507; O 0.848 0.296 -2.718; O -0.513 1.554 2.338; H -0.604 3.092 -1.445; H -2.837 -0.606 -0.588; H 2.155 -1.486 2.224; H -0.627 1.128 3.202; H -1.303 -2.889 0.811; H 2.380 2.409 0.654; H 0.650 -0.586 -3.108; H -0.271 -2.252 -4.461; H -1.211 2.227 2.304; H 2.160 2.543 -0.860; H 0.000 -4.559 -0.411; H -3.501 0.735 -0.180; H -2.975 -2.891 -3.595; H 1.867 -0.141 2.907; H -2.003 2.468 -1.346; H 0.370 0.930 -3.273; H -0.414 -2.683 2.062", "forms_compared_with_outer_waters": {"about": "Each is from its own search, and as DFT left it. Their free energies are by ωB97M-V and the learned potential's vibrations, and are unsure by about 10 kJ/mol. ", "forms": [{"form": "[Ba(C₂H₆O₇P₂)(H₂O)₇]", "spin": "singlet", "shape": "capped square antiprismatic", "donors": {"phosphoryl O of C₂H₆O₇P₂": 2, "H₂O": 7}, "the_ligands'_movable_protons_are_on": {"phosphoryl O": 2, "alcohol O": 1}, "free_energy_kJ_per_mol": 0}, {"form": "[Ba(C₂H₆O₇P₂)(H₂O)₅]", "spin": "singlet", "shape": "dodecahedral", "donors": {"phosphoryl O of C₂H₆O₇P₂": 2, "alcohol OH of C₂H₆O₇P₂": 1, "H₂O": 5}, "the_ligands'_movable_protons_are_on": {"phosphoryl O": 2, "alcohol O, bound to the centre": 1}, "free_energy_kJ_per_mol": 32}]}, "its_clusters_with_outer_waters": [{"hydrogen_bonds_given_to_the_outer_waters": 10, "hydrogen_bonds_taken_from_them": 10, "ωB97M-V_charge_on_them_e": -0.03, "B3LYP-D4_bonds_to_the_centre_Å": {"phosphoryl O of C₂H₆O₇P₂": [2.713, 2.799], "H₂O": [2.867, 2.902, 2.914, 2.918, 2.929, 2.941, 2.959]}, "ωB97M-V_chemical_potential_less_that_with_no_outer_waters_kJ_per_mol": -8.1}], "the_first_cluster's_B3LYP-D4_atoms_Å": "Ba 0.000 0.000 0.000; O 1.575 -2.159 -0.832; P 1.555 -3.433 -1.643; O 1.048 -4.668 -0.744; O 2.854 -3.842 -2.275; C 0.220 -3.288 -2.926; C 0.138 -4.566 -3.769; O 0.601 -2.175 -3.750; P -1.400 -2.953 -2.073; O -2.527 -3.272 -3.171; O -1.483 -1.492 -1.712; O -1.552 -3.948 -0.945; H -0.579 -4.424 -4.590; H 1.123 -4.794 -4.200; H -0.190 -5.425 -3.167; O 2.160 -0.649 1.869; O -0.684 2.292 -1.642; O -2.762 0.715 0.285; O 1.886 2.209 0.464; O -0.996 -2.391 1.343; O 1.214 0.227 -2.639; O -0.541 1.497 2.494; H 0.103 2.799 -1.964; H -3.251 0.637 -0.567; H 2.945 -0.703 1.274; H -1.283 1.174 3.062; H -1.188 -3.035 0.626; H 2.104 2.223 1.422; H 1.050 -0.670 -3.023; H -0.167 -1.900 -4.308; H -0.821 2.385 2.222; H 1.561 3.098 0.256; H 0.073 -4.590 -0.577; H -3.127 1.486 0.775; H -2.480 -2.607 -3.904; H 2.317 0.108 2.470; H -1.274 2.950 -1.244; H 0.761 0.843 -3.234; H -0.251 -2.767 1.870; O -3.734 -0.024 -2.176; H -3.361 0.565 -2.862; H -2.998 -0.669 -2.039; O 1.280 -3.093 2.695; H 1.679 -2.209 2.494; H 1.226 -3.136 3.661; O 1.556 3.511 -2.662; H 2.325 2.963 -2.403; H 1.768 4.404 -2.348; O -1.726 -1.301 -4.909; H -1.799 -0.369 -4.590; H -1.856 -1.272 -5.868; O -1.933 1.278 -3.908; H -2.019 2.008 -4.540; H -1.453 1.652 -3.129; O -3.379 -1.287 2.099; H -3.307 -0.609 1.386; H -2.551 -1.807 1.968; O -2.770 0.678 3.829; H -2.869 0.479 4.771; H -3.030 -0.143 3.327; O 3.357 -6.396 -3.057; H 3.168 -5.472 -2.753; H 4.016 -6.731 -2.432; O 3.962 -1.004 -0.193; H 3.981 -0.176 -0.713; H 3.171 -1.487 -0.538; O 2.057 1.774 3.196; H 1.070 1.731 3.179; H 2.309 2.253 3.999; O 3.456 1.488 -1.694; H 2.759 0.938 -2.121; H 3.042 1.761 -0.844; O -3.753 2.611 2.064; H -3.469 2.043 2.815; H -3.232 3.423 2.155"}, {"species": "[Ba(C₂H₅O₇P₂)(H₂O)₆]⁻", "spin": "singlet", "coordination_number": 8, "shape": "distorted dodecahedral", "bonds_to_the_centre": [{"donor": "phosphoryl O of C₂H₅O₇P₂", "B3LYP-D4_lengths_Å": [2.697, 2.733], "ωB97M-V_bond_orders": [0.06, 0.04]}, {"donor": "H₂O", "B3LYP-D4_lengths_Å": [2.815, 2.817, 2.821, 2.839, 2.865, 2.938], "ωB97M-V_bond_orders": [0.04, 0.04, 0.04, 0.04, 0.04, 0.03]}], "ωB97M-V_charges_e": {"Ba": 1.82, "C₂H₅O₇P₂": -2.71, "H₂O, on average": -0.02}, "the_ligands'_movable_protons_are_on": {"alcohol O": 1, "phosphoryl O": 1}, "most_positive_proton": {"on": "O", "ωB97M-V_charge_e": 0.423, "B3LYP-D4_bond_length_Å": 0.972}, "ωB97M-V_levels_eV": {"highest filled": -9.232, "lowest empty": 0.353}, "ωB97M-V_dipole_D": 36.89, "ωB97M-V_SMD_solvation_energy_kJ_per_mol": -631.9, "B3LYP-D4_zero_point_energy_kJ_per_mol": 615.3, "symmetry_number": 0.5, "searched": {"relaxations by the learned potential": 308, "constitutions ranked by DFT": 32, "forms that DFT began to relax": 9}, "other_forms": [{"form": "[Ba(C₂H₅O₇P₂)(H₂O)₅]⁻", "spin": "singlet", "shape": "dodecahedral", "donors": {"phosphoryl O of C₂H₅O₇P₂": 3, "H₂O": 5}, "the_ligands'_movable_protons_are_on": {"alcohol O": 1, "phosphoryl O": 1}, "free_energy_above_it_with_no_outer_waters_kJ_per_mol": {"ωB97M-V": -7.7, "PBE0-D3(BJ)": -6.7, "r²SCAN-D4": -5.2, "LC-ωPBE-D3(BJ)": -9.4}}, {"form": "[Ba(C₂H₅O₇P₂)(H₂O)₇]⁻", "spin": "singlet", "shape": "capped square antiprismatic", "donors": {"phosphoryl O of C₂H₅O₇P₂": 2, "H₂O": 7}, "the_ligands'_movable_protons_are_on": {"alcohol O": 1, "phosphoryl O": 1}, "free_energy_above_it_with_no_outer_waters_kJ_per_mol": {"ωB97M-V": 13.7, "PBE0-D3(BJ)": 13.1, "r²SCAN-D4": 9.3, "LC-ωPBE-D3(BJ)": 17.2}}], "B3LYP-D4_harmonic_wavenumbers_cm⁻¹": "57i 19i 7i 16 29 33 41 42 48 50 53 59 70 72 86 94 102 109 112 118 120 129 133 152 169 175 182 186 191 195 196 203 205 215 230 239 252 270 271 283 289 293 296 307 308 331 347 394 408 424 456 459 495 513 527 534 624 634 775 797 811 904 951 970 990 1041 1048 1071 1078 1093 1131 1178 1291 1370 1436 1440 1576 1576 1577 1578 1579 1640 3041 3076 3120 3148 3289 3661 3724 3765 3767 3768 3769 3770 3821 3844 3848 3848 3851", "B3LYP-D4_atoms_Å": "Ba 0.000 0.000 0.000; O 0.125 1.891 -1.970; P -0.254 1.732 -3.453; O -0.067 2.999 -4.275; O -1.654 1.126 -3.600; C 0.997 0.540 -4.189; C 2.417 1.075 -3.956; O 0.734 0.449 -5.608; P 0.868 -1.188 -3.547; O 1.233 -1.187 -2.085; O 2.096 -1.968 -4.283; O -0.427 -1.834 -3.953; H 3.154 0.450 -4.482; H 2.497 2.103 -4.341; H 2.669 1.089 -2.888; O -2.316 1.479 0.615; O 2.096 -1.526 1.111; O 2.119 2.019 -0.259; O -2.070 -0.781 -1.820; O -1.338 -2.172 1.195; O 0.303 1.029 2.629; H 0.634 1.359 -5.937; H 1.907 -2.188 -5.210; H -3.076 1.499 0.014; H -2.672 1.736 1.479; H 2.811 -1.868 0.552; H 2.503 -1.395 1.982; H 1.519 2.207 -1.028; H 2.098 2.817 0.289; H -1.683 -1.489 -2.371; H -2.018 -0.010 -2.461; H -2.285 -2.350 1.086; H -1.101 -2.586 2.039; H -0.323 0.799 3.333; H 1.166 1.066 3.070", "forms_compared_with_outer_waters": {"about": "Each is from its own search, and as DFT left it. Their free energies are by ωB97M-V and B3LYP-D4's vibrations, since the learned potential's were in doubt here.", "forms": [{"form": "[Ba(C₂H₅O₇P₂)(H₂O)₆]⁻", "spin": "singlet", "shape": "tricapped trigonal prismatic", "donors": {"phosphoryl O of C₂H₅O₇P₂": 3, "H₂O": 6}, "the_ligands'_movable_protons_are_on": {"alcohol O": 1, "phosphoryl O": 1}, "free_energy_kJ_per_mol": 0}, {"form": "[Ba(C₂H₅O₇P₂)(H₂O)₆]⁻", "spin": "singlet", "shape": "dodecahedral", "donors": {"phosphoryl O of C₂H₅O₇P₂": 2, "H₂O": 6}, "the_ligands'_movable_protons_are_on": {"alcohol O": 1, "phosphoryl O": 1}, "free_energy_kJ_per_mol": 7}, {"form": "[Ba(C₂H₅O₇P₂)(H₂O)₅]⁻", "spin": "singlet", "shape": "dodecahedral", "donors": {"phosphoryl O of C₂H₅O₇P₂": 3, "H₂O": 5}, "the_ligands'_movable_protons_are_on": {"alcohol O": 1, "phosphoryl O": 1}, "free_energy_kJ_per_mol": 13}, {"form": "[Ba(C₂H₅O₇P₂)(H₂O)₄]⁻", "spin": "singlet", "shape": "pentagonal bipyramidal", "donors": {"phosphoryl O of C₂H₅O₇P₂": 3, "H₂O": 4}, "the_ligands'_movable_protons_are_on": {"alcohol O": 1, "phosphoryl O": 1}, "free_energy_kJ_per_mol": 15}]}, "its_clusters_with_outer_waters": [{"its_form_in_this_cluster": {"form": "[Ba(C₂H₅O₇P₂)(H₂O)₆]⁻", "spin": "singlet", "shape": "tricapped trigonal prismatic", "donors": {"phosphoryl O of C₂H₅O₇P₂": 3, "H₂O": 6}, "the_ligands'_movable_protons_are_on": {"alcohol O": 1, "phosphoryl O": 1}}, "hydrogen_bonds_given_to_the_outer_waters": 9, "hydrogen_bonds_taken_from_them": 10, "ωB97M-V_charge_on_them_e": -0.11, "B3LYP-D4_bonds_to_the_centre_Å": {"phosphoryl O of C₂H₅O₇P₂": [2.709, 2.837, 2.932], "H₂O": [2.893, 2.901, 2.906, 2.94, 2.95, 3.176]}, "ωB97M-V_chemical_potential_less_that_with_no_outer_waters_kJ_per_mol": -4.3}], "the_first_cluster's_B3LYP-D4_atoms_Å": "Ba 0.000 0.000 0.000; O 1.125 2.223 -1.545; P 0.522 1.781 -2.881; O 0.236 2.922 -3.853; O -0.681 0.875 -2.611; C 1.820 0.777 -3.796; C 3.194 1.443 -3.639; O 1.442 0.743 -5.186; P 1.867 -0.958 -3.188; O 1.919 -0.928 -1.671; O 3.254 -1.507 -3.756; O 0.721 -1.785 -3.741; H 3.917 0.982 -4.327; H 3.122 2.515 -3.878; H 3.575 1.344 -2.613; O -0.186 1.642 2.374; O 1.955 -1.483 1.548; O 2.684 1.620 0.515; O -1.121 -1.999 -1.785; O -1.069 -1.536 2.281; O 1.553 0.010 3.813; H 1.040 1.610 -5.378; H 3.507 -2.410 -3.368; H -1.115 1.524 2.671; H 0.347 1.097 2.999; H 2.809 -1.350 1.074; H 1.848 -2.442 1.637; H 2.266 1.936 -0.325; H 2.510 2.329 1.172; H -0.504 -1.926 -2.560; H -1.962 -1.603 -2.091; H -0.460 -2.020 2.857; H -1.710 -2.201 1.937; H 1.773 -0.602 3.068; H 1.218 -0.553 4.527; O 4.044 -0.680 -0.115; H 3.345 -0.784 -0.817; H 3.845 0.214 0.239; O 3.303 2.064 4.366; H 2.723 1.274 4.248; H 3.192 2.321 5.294; O -0.787 -4.299 -0.505; H -0.089 -4.113 0.142; H -0.914 -3.444 -0.997; O 1.589 5.218 -3.496; H 1.097 4.360 -3.612; H 1.923 5.180 -2.588; O -2.892 -3.051 0.910; H -3.572 -3.603 1.325; H -2.285 -3.668 0.442; O 1.083 -4.451 -2.900; H 0.895 -3.542 -3.230; H 0.527 -4.543 -2.104; O 1.921 3.522 2.437; H 1.055 3.064 2.459; H 2.421 3.118 3.184; O 3.781 -3.852 -2.707; H 4.092 -3.710 -1.781; H 2.851 -4.175 -2.642; O -4.518 0.888 4.968; H -4.892 0.044 5.265; H -4.124 1.272 5.767; O 4.801 -3.342 -0.171; H 4.353 -3.819 0.544; H 4.602 -2.394 -0.007; O -2.725 0.637 2.871; H -2.231 -0.206 2.954; H -3.341 0.689 3.638; O -3.173 -0.128 -2.585; H -2.308 0.335 -2.718; H -3.328 -0.032 -1.624; O -2.921 -0.250 0.225; H -3.055 -1.209 0.376; H -3.107 0.160 1.097"}], "run_times": ["a search by a learned potential (OrbMol-v2, with a cheap continuum), with single points and forces by B3LYP-D4 in C-PCM water in PySCF, 2 runs (41 to 42 atoms): 1,520 to 2,145 s each on 16 vCPUs (AMD EPYC, Intel Xeon).", "relaxation of the likeliest forms by B3LYP-D4 in C-PCM water, in PySCF, 2 runs (41 to 42 atoms): 5,446 to 5,482 s each on 16 vCPUs (Intel Xeon).", "a search by a learned potential (OrbMol-v2, with a cheap continuum), with single points by B3LYP-D4 in C-PCM water in PySCF (3 atoms): 18 s on 8 vCPUs (AMD EPYC).", "relaxation of the likeliest forms by B3LYP-D4 in C-PCM water, in PySCF (3 atoms): 17 s on 4 vCPUs (AMD EPYC).", "vibrations by B3LYP-D4 in C-PCM water, in PySCF (3 atoms): 5 s on 4 vCPUs (AMD EPYC).", "def2-TZVPD single points in PySCF, in four functionals in SMD water, and in ωB97M-V also in C-PCM and a vacuum (3 atoms): 11 s on 4 vCPUs (AMD EPYC).", "def2-TZVPD single points in PySCF, in four functionals in SMD water, and in ωB97M-V also in C-PCM and a vacuum, 5 runs (35 to 39 atoms): 790 to 1,328 s each on 16 vCPUs (AMD EPYC, Intel Xeon).", "def2-TZVPD single points in PySCF, in four functionals in SMD water, and in ωB97M-V also in C-PCM and a vacuum, 3 runs (32 to 33 atoms): 1,901 to 2,014 s each on 8 vCPUs (AMD EPYC, Intel Xeon).", "vibrations by B3LYP-D4 in C-PCM water, in PySCF, 9 runs (32 to 39 atoms): 1,058 to 2,386 s each on 32 vCPUs (AMD EPYC, Intel Xeon).", "a search of outer waters by a learned potential (OrbMol-v2, with a cheap continuum), 6 runs (68 to 75 atoms): 1,097 to 2,378 s each on 32 vCPUs (AMD EPYC, Intel Xeon).", "relaxation with outer waters by B3LYP-D4 in C-PCM water, in PySCF, 6 runs (68 to 75 atoms): 1,505 to 5,180 s each on 32 vCPUs (AMD EPYC, Intel Xeon).", "def2-TZVPD single points in PySCF, in three functionals in SMD water, 6 runs (68 to 75 atoms): 1,177 to 2,115 s each on 60 vCPUs (AMD EPYC, Intel Xeon).", "vibrations with outer waters by B3LYP-D4 in C-PCM water, in PySCF, 32 runs (68 to 75 atoms): 2,530 to 6,938 s each on 32 vCPUs (AMD EPYC, Intel Xeon).", "a search for forms with more bound waters by a learned potential (OrbMol-v2, with a cheap continuum), with single points by B3LYP-D4 in C-PCM water in PySCF (38 atoms): 114 s on 16 vCPUs (AMD EPYC)."]}